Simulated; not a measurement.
{"formula": "Fe3Sn", "space_group": "P6_3/mmc", "property": "magnetic ground state among collinear orders", "method": {"name": "r²SCAN", "program": "dft", "known_error": "On metals of V to Ni other than oxides and halides in our tests, it told rightly whether a magnet has a net moment or is an antiferromagnet in 82 of 96, made strong magnets' net moments 14% too large on average, and gave moments to 13 of 22 that have no magnetic order."}, "notes": ["The moments are spins alone, and a site's is that within a sphere whose radius is about 0.4 of its atom's shortest bond.", "The values with spin–orbit coupling rest on a further run, with no atom moved and the spins started along c. All the others leave it out.", "Moments that are too large can reverse the polarisation's sign, as they do in iron.", "r²SCAN puts the magnetic metals Cr, Fe and Co too low in energy beside many of their compounds, so one that has been made can seem unstable, most of all where that element is among its competing phases. r²SCAN puts grey tin, the reference for Sn, about 0.1 eV per atom too far below white tin, the metal (against the real difference in Mehl et al., arXiv:2010.07168). So a metal's formation energy can be about 0.1 eV too high for each Sn atom, as our fit to measured intermetallics also finds, with a wide scatter. That changes its energy above the hull only where elemental Sn is a competing phase.", "In our tests r²SCAN made most magnetic metals' net moments too large, a few by over half. A weak moment can be several times too large, and even a large one may not be real."], "caution": "Some of these results are doubtful; see the notes after them.", "values": {"magnetic_order": "ferromagnetic", "kind_of_order_is_decided_in_this_method": true, "net_moment_μB_per_formula_unit": 7.98, "magnetisation_T": 1.64, "site_moments_μB": {"Fe": 2.78, "Sn": -0.1}, "spin_polarisation_at_fermi_level_percent": -33, "with_spin_orbit": {"sizes_of_spin_moments_μB": {"Fe": 2.78}, "net_spin_moment_μB_per_formula_unit": 8.02}, "without_it_on_the_same_k_points": {"sizes_of_spin_moments_μB": {"Fe": 2.79}, "net_spin_moment_μB_per_formula_unit": 8.03}, "list_of_orders": [{"order": "parallel spins", "energy_meV_per_magnetic_atom": 0}, {"order": "spins opposed in none of the Fe–Fe pairs at 2.48 Å, none at 2.60 Å and 2/3 at 3.01 Å", "energy_meV_per_magnetic_atom": 50}, {"order": "spins opposed in none of the Fe–Fe pairs at 2.48 Å, half at 2.60 Å and none at 3.01 Å", "energy_meV_per_magnetic_atom": 144}, {"order": "spins opposed in 2/3 of the Fe–Fe pairs at 2.48 Å, 1/3 at 2.60 Å and none at 3.01 Å", "energy_meV_per_magnetic_atom": 275}]}, "measured": ["The measured magnetic order is ferromagnetic, at 2 K, by magnetometry, on a single crystal (Prodan et al., arXiv:2302.13810, 2023).", "The measured net moment is 6.8 μB per formula unit, at 2 K, by SQUID magnetometry, on a single crystal (Prodan et al., arXiv:2302.13810, 2023).", "A real order can be non-collinear, or repeat over a longer distance than any of the few arrangements that are calculated.", "A measured moment includes the orbital part, which a calculation without spin–orbit coupling leaves out.", "Measured: net moment 1.7 μB/atom (at 2 K, by SQUID magnetometry, on a single crystal).", "Measured: ordered moment 2.2 μB (for Fe, saturation magnetisation).", "Measured: ordered moment 2.27 μB (single crystal, for Fe, 2 K, SQUID saturation magnetisation per Fe).", "Measured: saturation magnetisation 1.48 T (300 K).", "Measured: saturation moment per atom 1.7 μB (single crystal, 2 K, SQUID magnetometry)."], "structure": {"cell": {"a": 5.493, "c": 4.342}, "sites": [["Fe", "6h", 0.8495, 0.699, 0.25], ["Sn", "2c", "1/3", "2/3", 0.25]], "relaxed_in": "r²SCAN", "starting_structure": "a measured one from the Crystallography Open Database"}, "ground_state": {"method": "r²SCAN", "program": "dft", "energy_above_hull_meV_per_atom": 64}, "notes_on_the_results": {"notes": ["By their coarse meshes of k-points, the list's energies can be several meV off.", "The polarisation is averaged over about 0.1 eV, and is negative since it favours the minority spin.", "This is the lowest state found from ten collinear starts. The list's distances and energies, per Fe, are from rougher runs with fewer k-points, on the structure relaxed from parallel spins. With the two compared states relaxed and with the full k-points, the best other state lies 49 meV per Fe higher. The list leaves out further states, from +284 up."]}}